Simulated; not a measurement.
{"formula": "Na2ZrS3", "space_group": "C2/m", "property": "electric field gradients and quadrupole couplings", "method": {"name": "r²SCAN", "program": "dft", "known_error": "In our tests on 74 crystals, 83 quadrupole couplings of various elements lay typically 10% from the measured ones, and within 25% four times in five, though small ones can be far off."}, "notes": ["The gradients are for atoms at rest. Vzz is the tensor's principal value of largest size. A coupling is the size of eQVzz/h, for the isotope's tabulated quadrupole moment Q (Stone, IAEA, INDC(NDS)-0833, 2021). A site's number counts its element's sites in the structure's order.", "The remaining notes are on the crystal's structure and ground state.", "The gap in r²SCAN is typically 20 to 30% too narrow, by our tests."], "structure": {"cell": {"a": 6.661, "b": 11.546, "c": 6.934, "beta": 108.94}, "sites": [["Na", "2a", 0, 0, 0], ["Na", "2d", 0, 0.5, 0.5], ["Na", "4g", 0, 0.3419, 0], ["Zr", "4h", 0, 0.1682, 0.5], ["S", "4i", 0.214, 0, 0.7224], ["S", "8j", 0.2442, 0.1807, 0.2771]], "relaxed_in": "r²SCAN", "starting_structure": "a calculated one from the Materials Project"}, "values": {"sites": {"Na1": {"Vzz_1e21_V_per_m2": -0.99, "asymmetry": 0.1, "Vzz_axis": "towards a neighbouring S", "isotope": "23Na", "quadrupole_coupling_size_MHz": 2.49, "highest_NQR_line_MHz": 1.25}, "Na2": {"Vzz_1e21_V_per_m2": 0.22, "asymmetry": 0.04, "Vzz_axis": "at 58° to its shortest bond (to S)", "isotope": "23Na", "quadrupole_coupling_size_MHz": 0.562, "highest_NQR_line_MHz": 0.281}, "Na3": {"Vzz_1e21_V_per_m2": 0.53, "asymmetry": 0.76, "Vzz_axis": "at 89° to its shortest bond (to S)", "isotope": "23Na", "quadrupole_coupling_size_MHz": 1.33, "highest_NQR_line_MHz": 0.728}, "Zr": {"Vzz_1e21_V_per_m2": -0.57, "asymmetry": 0.46, "isotope": "91Zr", "quadrupole_coupling_size_MHz": 2.44, "highest_NQR_line_MHz": 0.704}, "S1": {"Vzz_1e21_V_per_m2": -1.58, "asymmetry": 0.23, "isotope": "33S", "quadrupole_coupling_size_MHz": 2.66, "highest_NQR_line_MHz": 1.34}, "S2": {"Vzz_1e21_V_per_m2": -1.28, "asymmetry": 0.12, "isotope": "33S", "quadrupole_coupling_size_MHz": 2.16, "highest_NQR_line_MHz": 1.08}}}, "ground_state": {"method": "r²SCAN", "program": "dft", "energy_above_hull_meV_per_atom": 0, "magnetic_order": "none"}, "run_times": {"this_property": ["r²SCAN single point with electric field gradients (12 atoms, 180 k-points): 23 s on 4 vCPUs (Intel Xeon)."]}}